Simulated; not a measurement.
{"formula": "Li2PtPoO6", "space_group": "Pnn2", "property": "refractive index and optical absorption", "method": {"name": "r²SCAN by independent particles, moved to HSE06's gap, without excitons, local fields, phonons or spin–orbit coupling", "program": "dft", "known_error": "In our tests on 54 crystals with direct gaps over 1.2 eV, it missed the refractive index measured below the gap by 3% on average, while Abbe numbers were about a quarter too high, and absorption near the edge was often only half the measured."}, "notes": ["The onsets share the error of HSE06's gap. We have no test on such crystals, and in our tests on nine compounds of Pd, Pt or Ir without moments, none an oxide, fluoride or chloride, HSE06 missed the measured gap by 0.3 eV on average, either way.", "The remaining notes are on the crystal's structure and ground state.", "Nearly all the compounds of Po from which the hull is built are copies of like elements' compounds, so a missing competing phase is likelier than usual."], "caution": "Some of these results are doubtful; see the notes after them.", "structure": {"cell": {"a": 4.884, "b": 5.322, "c": 8.599}, "sites": [["Li", "2a", 0, 0, 0], ["Li", "2b", 0, 0.5, 0.3954], ["Pt", "2a", 0, 0, 0.6024], ["Po", "2b", 0, 0.5, 0.79], ["O", "4c", 0.2073, 0.32, 0.6051], ["O", "4c", 0.2138, 0.8381, 0.7704], ["O", "4c", 0.2379, 0.8234, 0.4447]], "relaxed_in": "r²SCAN", "starting_structure": "a guess, made by putting other elements into another crystal's structure, with its cell estimated from like compounds, by learned potentials and a fit to DFT's volumes"}, "values": {"refractive_index_at_long_wavelengths": 2.53, "electronic_permittivity": 6.42, "refractive_index_at_589_nm": 3.1, "refractive_index_at_589_nm_by_polarisation": {"along a": 2.62, "along b": 3.56, "along c": 3.05}, "birefringence_at_long_wavelengths": 0.489, "birefringence_at_589_nm": 0.937, "abbe_number": null, "onset_of_direct_absorption_at_1_per_μm_eV": 1.9, "onset_above_band_gap_eV": 0.26, "onset_of_direct_absorption_at_10_per_μm_eV": 2.25, "direct_absorption_at_589_nm_per_μm": 5.3, "efficiency_of_an_ideal_solar_cell_0.5_μm_thick_by_direct_absorption_percent": 20.7}, "ground_state": {"method": "r²SCAN", "program": "dft", "energy_above_hull_meV_per_atom": 14, "magnetic_order": "none"}, "notes_on_the_results": {"notes": ["Every transition is moved up by 1.01 eV, which makes the least direct gap 1.88 eV, as in HSE06. The band gap in HSE06 is 1.64 eV, and without phonons nothing is absorbed between the two.", "The transition across r²SCAN's least direct gap, at Γ, is weak: its Kane energy 2|p|²/m is 0.02 eV, as a mean over polarisations (0.00 along a, 0.00 along b and 0.06 along c). The first transition at that point whose mean Kane energy is 1 eV or more lies 1.42 eV higher.", "Some polarisation reaches 1 per μm at 1.88 eV, and at 2.15 eV all of them do, a spread of 0.26 eV. By axis, it is first reached at 2.15 eV along a, 1.88 eV along b and 1.91 eV along c.", "Up to 9 eV, the mean ε₂, smoothed by 0.1 eV, has peaks of 5.2 at 2.8 eV, 4.7 at 4.5 eV and 6.3 at 6.7 eV.", "Light of 589 nm lies above the direct gap, so the index there is the real part of a complex one, which we haven't tested and which can change fast with the wavelength. The mean index doesn't rise from 656 nm to 486, where it is 3.01 and 2.83, so it has no Abbe number.", "Sunlight (AM1.5G) offers 24.5 mA/cm² above the band gap of 1.64 eV, of which a film 500 nm thick on a mirror, with no reflection at its front, absorbs 16.9 by direct transitions. With only the radiative loss of a perfect absorber with that gap, a film's efficiency would be 20.7%. That is as uncertain as the absorption near the edge.", "The shift exceeds the gap that it corrects, so the strength of the absorption near the edge is uncertain. If p, d or f levels of Pt and Po form a band edge, spin–orbit coupling mixes them, which can brighten a weak or forbidden transition, though not one that parity forbids, and can shrink the spread between polarisations.", "The remaining notes are on the crystal's structure and ground state.", "In our tests on compounds of Rh, Ir, Pd, Pt or Au with oxygen or a halogen, so narrow a gap in r²SCAN was typically 45 to 65% narrower than HSE06's, which may itself be too wide."]}, "run_times": {"this_property": ["HSE06 single point with band energies (20 atoms, 64 k-points, bands at 2 k-points): 75 s on 16 vCPUs (Intel Xeon).", "r²SCAN single point with independent-particle optics, 2 runs (20 atoms, 150 k-points): 75 s (1 k-point for the optics, 35 empty bands) and 16 min (63 empty bands, k·p interpolation between the k-points) on 4 vCPUs (Intel Xeon).", "Together these used 89 vCPU-minutes."]}}